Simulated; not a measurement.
{"formula": "GeO", "space_group": "Pmn2_1", "property": "infrared spectrum", "method": {"name": "r²SCAN+rVV10, from the harmonic vibrations at Γ and the Born charges, with the response to a field in r²SCAN", "program": "dft", "known_error": "In our tests of r²SCAN on 200 measured infrared and Raman lines of 41 crystals, half of the frequencies were within 1.6% and nine in ten within 7%, soft ones worst, but no intensity was compared with a measurement."}, "notes": ["Only a few kinds of bond are examined in naming a mode's motion, so it may also stretch others.", "The lines are at their harmonic, transverse frequencies. Stability away from Γ wasn't calculated. Intensities are areas, averaged over directions and for a mole of the formula as it's written. A relative one has the largest as 100, and is null where symmetry forbids the line. Brackets give the direction of the field that is absorbed. Only the main shares of the kinetic energy are given.", "The remaining notes are on the crystal's structure and ground state.", "The gap in r²SCAN+rVV10 is typically 20 to 30% too narrow, by our tests."], "caution": "Some of these results are doubtful; see the notes after them.", "values": {"infrared_active_lines": 7, "strongest_line_cm-1": 488, "its_intensity_km_per_mol": 581, "total_intensity_km_per_mol": 1735, "highest_polar_longitudinal_frequency_cm-1": 705, "lines": [{"frequency_cm-1": 109, "symmetry": "A1 (∥ c)", "relative_intensity": 0, "raman_active": true, "kinetic_energy": "O 76%, Ge 24%"}, {"frequency_cm-1": 129, "symmetry": "A2", "relative_intensity": null, "raman_active": true, "kinetic_energy": "Ge 95%"}, {"frequency_cm-1": 233, "symmetry": "B2 (∥ b)", "relative_intensity": 1, "raman_active": true, "kinetic_energy": "Ge 99%"}, {"frequency_cm-1": 296, "symmetry": "A1 (∥ c)", "relative_intensity": 18, "raman_active": true, "kinetic_energy": "Ge 78%, O 22%"}, {"frequency_cm-1": 363, "symmetry": "B2 (∥ b)", "relative_intensity": 21, "raman_active": true, "kinetic_energy": "O 87%"}, {"frequency_cm-1": 380, "symmetry": "B1 (∥ a)", "relative_intensity": 99, "raman_active": true, "kinetic_energy": "O 82%, Ge 18%", "motion": "stretches Ge–O"}, {"frequency_cm-1": 426, "symmetry": "A2", "relative_intensity": null, "raman_active": true, "kinetic_energy": "O 95%", "motion": "stretches Ge–O"}, {"frequency_cm-1": 488, "symmetry": "A1 (∥ c)", "relative_intensity": 100, "raman_active": true, "kinetic_energy": "O 84%, Ge 16%", "motion": "stretches Ge–O"}, {"frequency_cm-1": 617, "symmetry": "B2 (∥ b)", "relative_intensity": 59, "raman_active": true, "kinetic_energy": "O 94%", "motion": "stretches Ge–O"}]}, "structure": {"cell": {"a": 2.962, "b": 4.49, "c": 4.608}, "sites": [["Ge", "2a", 0, 0.2353, 0], ["O", "2a", 0, 0.988, 0.3402]], "relaxed_in": "r²SCAN+rVV10", "starting_structure": "a calculated one from the Alexandria database"}, "ground_state": {"method": "r²SCAN+rVV10", "program": "dft", "energy_above_hull_meV_per_atom": 212, "magnetic_order": "none"}, "notes_on_the_results": {"notes": ["By symmetry, the optical modes are 2A2, seen in Raman spectra alone; and 3A1 + B1 + 3B2, seen in both Raman and infrared spectra.", "The second strongest line, at 380 cm⁻¹, is 99% as strong as the strongest, so a small error could make them change places.", "The Born charges, as means over directions and each element's atoms, are 2.54 for Ge and −2.54 for O. A line's dipole needn't follow from the mean Born charges, since their principal values run from −3.89 to −0.95 for O.", "The remaining notes are on the crystal's structure and ground state.", "Another structure of this formula, one built by analogy with a form of PbO, in space group Pca2_1, lies 42 meV per atom below the crystal."]}, "run_times": {"this_property": ["r²SCAN+rVV10 finite-difference Γ-point phonons with their ground state (4 atoms, 240 k-points): 15 s on 16 vCPUs (Intel Xeon).", "r²SCAN DFPT permittivity and Born charges with their ground state (4 atoms, 240 k-points, further k-points of its own for the field's response): 29 s on 4 vCPUs (AMD EPYC).", "Together these used 5.9 vCPU-minutes."]}}